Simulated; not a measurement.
{"material": "amorphous SiO₂/largely crystalline HfO₂ with an oxide layer of 50% Ba and 50% Li", "family": "dipole layers between amorphous silica and largely crystalline hafnia", "design": {"dopant": "Li", "codopant": "Ba", "share": 50}, "added_cations_1e14_per_cm2": {"Ba": 3.63, "Li": 3.63}, "method": "Learned potentials made this structure. NEP89 quenched the two films, and PET-MAD relaxed them, and then, with every mass set to 25 u, melted the middle of the stack at 5000 K, held it at 3200 K for 4.5 ps, cooled it to 1400 K in 9 ps and then to 100 K, and relaxed it. r²SCAN at 500 eV (PAW, Γ point, dipole correction) then relaxed it for up to 12 steps, towards 0.12 eV/Å. Atoms tagged 0 stayed where the potentials put them, and those tagged 2 moved as one body. The undoped stacks' and crystalline oxides' values were calculated beforehand in the DFT code, with the same PAW files. A threshold shift is the vacuum step of a blank, which is the same stack with a layer of HfO₂, less this stack's.", "check_against_measurements": "This method missed its check: for six elements, differences between mean shifts were 0.32 V off, where 0.25 was allowed and predicting no change gives 0.44. That supports a large change's direction, and not its size. The other quantities are unchecked. No measured shift was compared for Ba. No measured shift was compared for Li.", "limits": "There is no silicon channel, gate metal or fixed charge, and the layer was put at the interface by hand. The potentials have no explicit long-range electrostatics. PET-MAD's energies favour large dipoles more than r²SCAN's do, so it probably exaggerates differences between layers. The slab's free faces can set its gap. The melt's height is fixed by an assumed volume for each oxide, which the added thickness mostly repeats.", "note": "This is one small glass. Its step scatters from glass to glass by 0.6 to 1.2 V, depending on the layer, so only the mean of many is a prediction. A state's shares are as the DFT code divides it among the atoms, and another division would give other shares.", "zero_of_the_shifts": "The blank only adds HfO₂ to HfO₂, which should shift nothing, yet its vacuum step lies 0.26 ± 0.05 V from that of the stack with no layer, for an unknown cause. So the zero of these shifts is unsure by about that much, and those from the blank were mostly more negative than the measured ones.", "threshold_shift_of_all_cells_V": {"mean": -1.158, "standard_error": 0.077, "cells": 126, "mean_from_the_stack_with_no_layer": -0.893}, "r2SCAN": {"vacuum_step_hafnia_less_silica_eV": -0.187, "slab_gap_eV": 3.82, "highest_filled_state_shares": {"O": 0.95, "Si": 0.0, "Hf": 0.05, "Ba": 0.0, "Li": 0.0}, "lowest_empty_state_shares": {"O": 0.57, "Si": 0.07, "Hf": 0.12, "Ba": 0.2, "Li": 0.04}, "threshold_shift_V": -0.587, "largest_force_left_eV_per_angstrom": 0.075, "dopants": {"Ba": {"effective_coordination_number": 4.88, "oxygen_bond_angstrom": 2.66, "share_of_its_oxygens_on_Si": 0.39, "share_of_its_oxygens_on_Hf": 0.61}, "Li": {"effective_coordination_number": 2.88, "oxygen_bond_angstrom": 1.913, "share_of_its_oxygens_on_Si": 0.54, "share_of_its_oxygens_on_Hf": 0.54}}, "Si_O_Si_bridges": 45, "oxygens_on_one_Si": 6, "O_O_bonds": 0}, "structure_from_the_learned_potentials": {"cell_angstrom": [10.5, 10.5, 29.0], "elements": "O O O O O O Si O O O O Si O Si O O O O O O Si Si O O O Si O O Si Si O O Si O O O Si Si O O O Si O Si O Si O O O O O Si Si Si O O Si Si O Si O Si O Si O O O Si O O O Si O O O Hf O O O Hf Hf Hf O O O Hf Hf O O O O O O O O O O O Hf O O Hf O Hf O Hf O O Hf Hf O O Hf O O Hf Hf Hf O O O O O Hf Hf Hf O O O O O O Hf O O O Hf Hf O O Hf Hf O O Ba Ba O Li Ba Li O Li O O Li O O Ba", "tags": "10001101011011010100010001101011110100110100101110011000110110110010001012112222121121221212222111111221211221212112211222212111121221121112221211111111111111", "positions_angstrom": [[9.414, 8.442, 12.705], [0.661, 9.747, 8.379], [6.392, 0.08, 6.114], [7.056, 6.276, 8.004], [9.729, 0.45, 11.552], [6.742, 4.264, 9.948], [3.548, 4.322, 8.626], [2.082, 0.086, 13.421], [1.014, 5.761, 5.756], [1.64, 9.534, 10.925], [6.052, 7.773, 13.224], [2.032, 4.522, 6.055], [4.043, 6.41, 12.216], [6.345, 9.42, 10.134], [0.21, 8.219, 6.261], [8.897, 2.177, 9.726], [8.786, 9.761, 7.104], [3.586, 5.306, 9.903], [6.623, 9.384, 8.528], [3.448, 2.837, 9.273], [7.683, 5.137, 8.935], [4.916, 7.817, 12.114], [4.848, 4.446, 7.656], [6.923, 8.059, 6.178], [3.56, 4.6, 5.403], [10.254, 6.194, 9.686], [4.915, 3.959, 11.843], [0.083, 6.417, 8.167], [1.525, 10.421, 9.592], [8.781, 2.547, 8.128], [7.853, 9.149, 10.838], [0.051, 5.781, 12.601], [2.23, 9.386, 12.429], [3.825, 9.009, 12.383], [0.452, 0.403, 6.0], [10.466, 3.048, 11.84], [10.4, 6.648, 6.557], [6.131, 1.59, 6.681], [0.59, 4.899, 10.176], [7.906, 0.146, 13.206], [1.228, 3.154, 5.606], [0.715, 4.504, 11.736], [7.602, 1.926, 7.24], [0.953, 1.858, 6.567], [0.165, 7.441, 10.626], [5.069, 4.354, 6.05], [8.673, 5.967, 9.945], [5.588, 7.991, 10.623], [7.189, 2.621, 12.158], [2.431, 1.623, 7.176], [10.278, 2.245, 7.621], [10.098, 1.822, 10.773], [7.083, 1.605, 13.426], [3.51, 1.493, 8.369], [5.62, 2.829, 5.729], [5.017, 1.381, 7.835], [8.681, 9.827, 12.027], [6.568, 4.041, 11.578], [8.871, 6.285, 6.071], [3.712, 4.998, 11.491], [0.931, 1.394, 9.968], [7.275, 6.494, 6.412], [7.145, 5.267, 12.39], [0.143, 7.401, 12.24], [2.263, 4.556, 7.667], [8.531, 4.134, 7.996], [5.687, 0.181, 10.761], [10.399, 9.663, 6.933], [6.222, 5.468, 5.657], [3.064, 0.186, 9.178], [1.448, 8.009, 12.983], [7.186, 9.444, 6.993], [9.216, 9.44, 17.958], [4.014, 10.221, 23.585], [5.533, 9.685, 18.535], [9.276, 8.035, 19.454], [9.25, 2.574, 21.583], [7.51, 7.781, 23.539], [7.516, 10.223, 23.587], [5.761, 3.822, 23.167], [5.708, 2.813, 19.403], [7.513, 1.163, 22.062], [9.204, 1.44, 17.9], [7.51, 3.907, 19.685], [4.012, 2.528, 23.534], [0.606, 0.137, 18.204], [4.016, 6.408, 22.061], [9.263, 0.044, 21.773], [3.991, 6.969, 19.618], [4.011, 4.971, 23.593], [0.448, 1.413, 19.954], [2.256, 2.568, 21.582], [0.516, 4.968, 23.597], [9.258, 7.822, 21.582], [5.765, 0.045, 21.77], [9.216, 4.156, 17.713], [9.229, 6.674, 17.878], [7.087, 10.102, 16.322], [2.321, 2.865, 19.401], [7.564, 6.6, 19.955], [0.482, 3.935, 19.65], [5.766, 9.073, 23.159], [5.759, 2.571, 21.579], [4.103, 5.523, 17.931], [7.511, 4.972, 23.597], [9.285, 2.733, 19.448], [6.094, 6.836, 17.847], [0.506, 2.526, 23.538], [9.26, 3.822, 23.172], [5.887, 8.02, 19.444], [5.765, 5.292, 21.777], [6.22, 1.749, 17.702], [7.513, 6.411, 22.067], [3.965, 6.122, 16.096], [7.596, 9.114, 19.826], [2.267, 9.07, 23.16], [0.517, 6.405, 22.065], [7.483, 0.062, 18.368], [4.078, 4.039, 19.525], [2.272, 7.817, 21.575], [7.506, 2.529, 23.54], [4.02, 7.778, 23.533], [9.264, 5.296, 21.785], [2.087, 8.007, 19.43], [4.013, 1.159, 22.06], [0.459, 5.39, 18.258], [0.452, 6.59, 19.932], [7.498, 1.396, 19.948], [1.903, 1.721, 17.852], [0.522, 7.776, 23.532], [5.554, 1.165, 13.767], [2.265, 5.29, 21.775], [9.264, 9.074, 23.165], [4.039, 1.53, 19.854], [4.024, 0.452, 16.125], [0.514, 10.217, 23.59], [7.557, 5.382, 18.332], [5.842, 0.997, 15.86], [5.835, 4.356, 17.695], [2.261, 0.042, 21.771], [0.512, 1.158, 22.064], [2.262, 3.821, 23.167], [1.752, 6.971, 17.759], [5.766, 7.82, 21.575], [2.902, 8.61, 15.872], [2.04, 1.759, 15.281], [0.724, 10.246, 16.223], [8.539, 2.608, 16.528], [9.176, 9.025, 15.487], [4.713, 0.374, 12.254], [2.254, 4.432, 17.848], [7.388, 7.02, 11.761], [7.516, 2.214, 14.886], [2.301, 4.407, 12.117], [3.945, 0.28, 18.299], [0.443, 9.16, 19.736], [2.497, 9.573, 18.345], [5.899, 5.663, 14.644]]}, "structure_after_r2SCAN": {"cell_angstrom": [10.5, 10.5, 29.0], "elements": "O O O O O O Si O O O O Si O Si O O O O O O Si Si O O O Si O O Si Si O O Si O O O Si Si O O O Si O Si O Si O O O O O Si Si Si O O Si Si O Si O Si O Si O O O Si O O O Si O O O Hf O O O Hf Hf Hf O O O Hf Hf O O O O O O O O O O O Hf O O Hf O Hf O Hf O O Hf Hf O O Hf O O Hf Hf Hf O O O O O Hf Hf Hf O O O O O O Hf O O O Hf Hf O O Hf Hf O O Ba Ba O Li Ba Li O Li O O Li O O Ba", "tags": "10001101011011010100010001101011110100110100101110011000110110110010001012112222121121221212222111111221211221212112211222212111121221121112221211111111111111", "positions_angstrom": [[9.358, 8.444, 12.693], [0.661, 9.747, 8.379], [6.392, 0.08, 6.114], [7.056, 6.276, 8.004], [9.708, 0.491, 11.654], [6.72, 4.282, 9.935], [3.548, 4.322, 8.626], [1.978, 0.094, 13.217], [1.014, 5.761, 5.756], [1.644, 9.422, 10.828], [6.046, 7.741, 13.264], [2.032, 4.522, 6.055], [4.049, 6.412, 12.2], [6.355, 9.422, 10.131], [0.21, 8.219, 6.261], [8.906, 2.162, 9.724], [8.786, 9.761, 7.104], [3.562, 5.331, 9.88], [6.623, 9.384, 8.528], [3.448, 2.837, 9.273], [7.683, 5.137, 8.935], [4.929, 7.817, 12.132], [4.848, 4.446, 7.656], [6.923, 8.059, 6.178], [3.56, 4.6, 5.403], [10.233, 6.193, 9.682], [4.846, 3.942, 11.792], [0.083, 6.417, 8.167], [1.525, 10.407, 9.582], [8.781, 2.547, 8.128], [7.882, 9.224, 10.783], [-0.014, 5.778, 12.593], [2.2, 9.33, 12.341], [3.798, 8.98, 12.339], [0.452, 0.403, 6.0], [10.454, 3.052, 11.852], [10.4, 6.648, 6.557], [6.131, 1.59, 6.681], [0.555, 4.889, 10.164], [7.727, 0.111, 13.158], [1.228, 3.154, 5.606], [0.68, 4.518, 11.729], [7.602, 1.926, 7.24], [0.953, 1.858, 6.567], [0.117, 7.439, 10.621], [5.069, 4.354, 6.05], [8.658, 5.962, 9.947], [5.643, 7.987, 10.662], [7.065, 2.536, 12.044], [2.431, 1.623, 7.176], [10.278, 2.245, 7.621], [10.085, 1.811, 10.8], [6.801, 1.525, 13.298], [3.51, 1.493, 8.369], [5.62, 2.829, 5.729], [5.017, 1.381, 7.835], [8.634, 9.853, 12.041], [6.505, 4.006, 11.564], [8.871, 6.285, 6.071], [3.681, 5.018, 11.469], [0.92, 1.358, 10.009], [7.275, 6.494, 6.412], [7.075, 5.186, 12.441], [0.081, 7.402, 12.23], [2.263, 4.556, 7.667], [8.531, 4.134, 7.996], [5.643, 0.184, 10.679], [10.399, 9.663, 6.933], [6.222, 5.468, 5.657], [3.064, 0.186, 9.178], [1.423, 7.97, 12.926], [7.186, 9.444, 6.993], [8.457, 9.22, 17.671], [3.317, 9.998, 23.271], [4.813, 9.479, 18.226], [8.554, 7.812, 19.15], [8.553, 2.352, 21.269], [6.813, 7.558, 23.225], [6.819, 10.001, 23.274], [5.064, 3.599, 22.853], [4.975, 2.69, 19.107], [6.816, 0.941, 21.748], [8.546, 1.211, 17.611], [6.806, 3.696, 19.386], [3.314, 2.305, 23.22], [-0.141, -0.139, 17.864], [3.319, 6.186, 21.748], [8.566, -0.178, 21.46], [3.352, 6.737, 19.255], [3.314, 4.749, 23.279], [-0.235, 1.182, 19.641], [1.559, 2.345, 21.268], [-0.181, 4.745, 23.283], [8.561, 7.599, 21.268], [5.068, -0.178, 21.456], [8.527, 3.934, 17.429], [8.633, 6.458, 17.538], [6.374, 9.985, 16.025], [1.574, 2.542, 19.096], [6.884, 6.37, 19.642], [-0.218, 3.709, 19.364], [5.069, 8.85, 22.846], [5.062, 2.349, 21.265], [3.094, 5.271, 17.608], [6.814, 4.75, 23.283], [8.565, 2.5, 19.162], [5.793, 6.844, 17.365], [-0.191, 2.303, 23.224], [8.563, 3.6, 22.858], [5.225, 7.784, 19.052], [5.068, 5.07, 21.464], [5.539, 1.641, 17.439], [6.816, 6.189, 21.753], [3.35, 5.884, 15.787], [6.878, 8.907, 19.539], [1.57, 8.847, 22.846], [-0.18, 6.183, 21.751], [6.745, -0.136, 18.09], [3.248, 3.821, 19.176], [1.575, 7.594, 21.261], [6.809, 2.307, 23.226], [3.323, 7.556, 23.219], [8.567, 5.073, 21.471], [1.416, 7.777, 19.162], [3.316, 0.936, 21.746], [-0.248, 5.125, 17.975], [-0.23, 6.377, 19.615], [6.822, 1.191, 19.645], [1.198, 1.394, 17.543], [-0.176, 7.554, 23.218], [5.254, 1.072, 13.48], [1.568, 5.067, 21.461], [8.567, 8.852, 22.851], [3.33, 1.322, 19.54], [3.394, 0.414, 15.827], [-0.183, 9.994, 23.277], [6.884, 5.181, 18.02], [5.21, 0.932, 15.57], [5.08, 4.31, 17.498], [1.564, -0.181, 21.457], [-0.185, 0.935, 21.75], [1.565, 3.599, 22.854], [1.275, 6.578, 17.546], [5.069, 7.598, 21.261], [2.36, 8.49, 15.666], [1.241, 1.601, 15.048], [0.008, 9.902, 15.909], [8.016, 2.434, 16.297], [8.265, 8.541, 15.314], [4.448, 0.428, 11.971], [1.439, 4.049, 17.379], [7.333, 6.908, 11.853], [7.044, 2.201, 14.753], [2.265, 4.45, 12.092], [3.24, 0.098, 17.998], [-0.26, 8.911, 19.386], [1.821, 9.312, 18.051], [5.483, 5.532, 14.684]]}, "run_times": ["melt and quench of 2 cells with the learned potential PET-MAD, 64 runs (158 atoms): 1,966 to 4,964 s each on 4 vCPUs (AMD EPYC, Intel Xeon).", "r²SCAN relaxation, 126 runs (158 atoms): 101 to 1,729 s each on 16 vCPUs (AMD EPYC, Intel Xeon).", "HSE06 single point, 4 runs (158 atoms): 410 to 620 s each on 16 vCPUs (AMD EPYC)."]}